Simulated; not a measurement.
{"formula": "Cr2P", "space_group": "P-62m", "property": "optical response and colour of a metal", "method": {"name": "r²SCAN", "program": "dft", "known_error": "In our tests on 21 metals, its reflectance near 633 nm missed the measured one by 4 percentage points in the median, but by 19 to 28 in copper, TiN and AuAl₂, and in an earlier test by 38 in VN."}, "notes": ["The spectrum is that of independent particles, without local fields or spin–orbit coupling. The free electrons' damping isn't calculated, but taken as 0.1 eV. The transitions between bands are smeared by 0.1 eV, and their lifetimes, which would smooth peaks and dips, are left out.", "A reflectance is a flat surface's at normal incidence, and the colour is that of its mirror reflection in daylight. They and ε are means over polarisations. The film is free-standing and has that mean ε, and the sunlight is AM1.5G. The sphere is far smaller than the wavelength, and a value for a range is a mean over photon energy. The dip is the lowest clear local minimum from 390 to 750 nm, and its place is only rough.", "These are the figures of the magnetic order that is given, and can change much with that order. The plasma energy and colour can be far off if the moments are false.", "The lowest plasmon is taken as the first energy at which ε₁ rises through zero with an ε₂ under 2, or under 5 if that zero is sharp. The strongest peak of energy loss can lie far higher. Over 8 eV ε₁ often grazes zero, so the plasmon can be many eV wide, and another zero could have counted. Its energy hasn't been tested against measurement.", "The remaining notes are on the crystal's structure and ground state.", "r²SCAN can give a metal moments that are too large, or that the real one lacks, and can choose the wrong order.", "r²SCAN's large moments on Cr made several metals' volumes over 5% too large in our tests."], "caution": "The crystal's structure or ground state is in some doubt; see the notes after the results.", "structure": {"cell": {"a": 6.233, "c": 3.529}, "sites": [["Cr", "3f", 0.3976, 0, 0], ["Cr", "3g", 0.7491, 0, 0.5], ["P", "1a", 0, 0, 0], ["P", "2d", "1/3", "2/3", 0.5]], "relaxed_in": "r²SCAN", "starting_structure": "a measured one from the Crystallography Open Database"}, "values": {"unscreened_plasma_energy_of_free_electrons_eV": 2.99, "least_unscreened_plasma_energy_over_polarisations_eV": 1.71, "polarisation_of_plasmon_and_onset": "along c", "lowest_plasmon_eV": 20.92, "interband_onset_eV": null, "reflectance_percent": {"450 nm": 46, "550 nm": 48, "633 nm": 43, "650 nm": 43}, "permittivity_at_633_nm": {"ε1": 9.9, "ε2": 15}, "dip_in_reflectance": {"wavelength_nm": 650, "reflectance_percent": 43}, "interband_ε2": {"0.5 eV": 29, "0.75 eV": 37, "1 eV": 29, "1.25 eV": 21, "1.5 eV": 16, "2 eV": 15, "3 eV": 17, "5 eV": 8.3}, "colour_CIELAB": {"L*": 74, "a*": -3, "b*": 0, "C*": 3}, "sunlight_absorbed_by_an_opaque_piece_percent": 50, "daylight_through_a_10_nm_film_percent": 25, "width_of_hyperbolic_range_eV": 0.14, "absorption_of_a_small_sphere_in_water_um2_per_um3": {"400 to 700 nm": 12, "700 to 1350 nm": 6.0}, "mean_interband_ε2_from_800_to_2500_nm": 28}, "ground_state": {"method": "r²SCAN", "program": "dft", "energy_above_hull_meV_per_atom": 0, "magnetic_order": "ferrimagnetic"}, "notes_on_the_results": {"notes": ["The free electrons' plasma energy is 2.99 eV (1.7 across c and 4.6 along c). The plasmon is given for light polarised along c, where the crystal conducts best. That polarisation's ε₁ first rises through zero at 1.44 eV, but with an ε₂ of 16 that is too damped to count as a plasmon. The lowest zero that is sharp, or has little loss, is the plasmon at 20.92 eV.", "Up to 8 eV, the mean ε₂ of the transitions between bands has local peaks of 42 at 0.7 eV, 18 at 2.3 eV and 11 at 5.9 eV. For light polarised along c, the ε₂ of the transitions between bands is already over 1 at 0.3 eV, the lowest energy that is looked at, so no onset is given. A clear window, in which it stays under 1 just above the plasmon, is looked for only where the plasmon lies under 5 eV.", "At 633 nm, depending on the polarisation, it reflects 44% across c and 41% along c, a contrast of 3 points.", "Between 0.5 and 5 eV, a small sphere of it in water absorbs with its most prominent peak at 4.52 eV, where its cross-section for each volume is 48 μm² per μm³ and ε is −0.40 + 7.4i for the polarisation that absorbs most. The sphere's plasmon needs ε₁ near −3.5 and a small ε₂.", "From 0.32 eV to 0.46 eV the crystal is hyperbolic: ε₁ is negative for one polarisation and positive for another, and in both larger in size than ε₂. The loss matters least at 0.38 eV, where ε is 33 + 20i across c and −88 + 51i along c. Its lower end is set by the positive ε₁, and just beyond it ε is 21 + 22i across c. Its upper end is set by the negative ε₁, and just beyond it ε is −43 + 47i along c.", "The remaining notes are on the crystal's structure and ground state.", "The crystal's relaxation moved far from the starting structure.", "Its volume ends 9% larger than in the measured structure from which it began, which is beyond the usual error.", "The crystal's relaxation began in space group Imm2 with 18 atoms in the primitive cell, and ended within 0.03 Å of the higher symmetry of space group P-62m."]}, "run_times": {"this_property": ["r²SCAN single point with independent-particle optics (9 atoms, 768 k-points, 68 empty bands, spin-polarised): 11 min on 16 vCPUs (AMD EPYC)."]}}